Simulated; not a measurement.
{"formula": "Rb2PbPuBr8", "space_group": "P2/m", "property": "refractive index and optical absorption", "method": {"name": "r²SCAN+rVV10 by independent particles, moved to HSE06's gap, without excitons, local fields, phonons or spin–orbit coupling", "program": "dft", "known_error": "We have no test on magnets, and in our tests on 54 other crystals with direct gaps over 1.2 eV, it missed the refractive index measured below the gap by 3% on average."}, "notes": ["Spin–orbit coupling, which is left out, splits a partly filled f shell, and may change the gap and this spectrum markedly.", "The onsets share the error of HSE06's gap. We have no test on such magnets, and in our tests on four magnetic dioxides of actinides HSE06 missed the measured gap by 0.3 eV on average.", "Coordinates of k are in the reciprocal axes of the conventional cell.", "The remaining notes are on the crystal's structure and ground state.", "A partly filled 5f shell has several states in r²SCAN, and a calculation can end in one that is up to 0.1 eV per atom above the lowest, with another gap and another ranking of the magnetic orders.", "r²SCAN puts the filled 5f levels of plutonium too high and the empty ones too low, so the real gap may be much wider than r²SCAN's, as it was by 1.5 to 2 eV in our tests of three dioxides.", "r²SCAN+rVV10 can choose the wrong magnetic order, or give one to a crystal that really has none."], "caution": "Some of these results are doubtful; see the notes after them.", "values": {"refractive_index_at_long_wavelengths": 1.93, "electronic_permittivity": 3.74, "refractive_index_at_589_nm": 1.89, "refractive_index_at_589_nm_by_polarisation": {"at 34° from a": 1.74, "along b": 1.76, "at 33° from c": 2.14}, "birefringence_at_long_wavelengths": 0.118, "birefringence_at_589_nm": 0.403, "abbe_number": null, "onset_of_direct_absorption_at_1_per_μm_eV": 1.37, "onset_above_band_gap_eV": 0.28, "onset_of_direct_absorption_at_10_per_μm_eV": 4.2, "direct_absorption_at_589_nm_per_μm": 2.0, "efficiency_of_an_ideal_solar_cell_0.5_μm_thick_by_direct_absorption_percent": 25.1}, "structure": {"cell": {"a": 6.456, "b": 8.907, "c": 8.164, "beta": 88.33}, "sites": [["Rb", "2i", 0, 0.2493, 0], ["Pb", "1g", 0.5, 0, 0.5], ["Pu", "1h", 0.5, 0.5, 0.5], ["Br", "2m", 0.2755, 0, 0.1962], ["Br", "2n", 0.2939, 0.5, 0.2113], ["Br", "4o", 0.2404, 0.2744, 0.62]], "relaxed_in": "r²SCAN+rVV10", "starting_structure": "a calculated one from the Alexandria database"}, "ground_state": {"method": "r²SCAN+rVV10", "program": "dft", "energy_above_hull_meV_per_atom": 98, "magnetic_order": "ferromagnetic", "kind_of_order_is_decided_in_this_method": false}, "notes_on_the_results": {"notes": ["Every transition is moved up by 0.64 eV, which makes the least direct gap 1.11 eV, as in HSE06. That is also its band gap, to within 0.02 eV.", "The transition across r²SCAN+rVV10's least direct gap, at the zone-boundary point k = (0.5, 0.5, 0), is forbidden or nearly so: its Kane energy 2|p|²/m is under 0.01 eV. No transition at that point up to 3.0 eV higher has a mean Kane energy of 1 eV.", "Some polarisation reaches 1 per μm at 1.19 eV, and at 1.40 eV all of them do, a spread of 0.22 eV. The first polarisation lies at 32° from c and the last at 32° from c, 0° apart. In between, the strongest absorption falls back to 0.49 per μm, at 1.35 eV.", "Up to 8 eV, the mean ε₂, smoothed by 0.1 eV, has peaks of 0.90 at 1.5 eV, 1.8 at 4.7 eV and 5.3 at 5.9 eV.", "Light of 589 nm lies above the direct gap, so the index there is the real part of a complex one, which we haven't tested and which can change fast with the wavelength. The mean index doesn't rise from 656 nm to 486, where it is 1.94 and 1.89, so it has no Abbe number.", "Sunlight (AM1.5G) offers 44.4 mA/cm² above the band gap of 1.09 eV, of which a film 500 nm thick on a mirror, with no reflection at its front, absorbs 34.4. With only the radiative loss of a perfect absorber with that gap, a film's efficiency would be 25.1%. That is as uncertain as the absorption near the edge.", "The shift exceeds the gap that it corrects, so the strength of the absorption near the edge is uncertain. Where that absorption is strong, the index is uncertain too, even at long wavelengths. In a magnet one shift for all transitions is crude, and those within an ion's own shell, which colour many such crystals, are missing. With Pb and Pu, spin–orbit coupling could lower the edge by anything from almost nothing to about 1.2 eV, and no value from this spectrum is corrected for that. If p, d or f levels of Pb and Pu form a band edge, spin–orbit coupling mixes them, which can brighten a weak or forbidden transition, though not one that parity forbids, and can shrink the spread between polarisations. r²SCAN+rVV10 misplaces the f levels of Pu, so the transitions from or to them are unreliable.", "The remaining notes are on the crystal's structure and ground state.", "The ground state's moments on plutonium are the spins alone, without the orbital moments that spin–orbit coupling brings. The real moments on plutonium, and their order, may be quite different, or they may vanish.", "The magnetic order is undecided, since the lowest states are too close to rank with confidence."]}, "run_times": {"this_property": ["HSE06 single point with band energies, 2 runs (12 atoms, 16 k-points, bands at 6 k-points, spin-polarised): 6.4 to 13 min each on 16 vCPUs.", "PBEsol+U single point, 2 runs (12 atoms, 8 k-points, spin-polarised): 9 to 12 s each on 4 vCPUs (AMD EPYC).", "PBEsol+U search for the lowest filling of the orbitals (12 atoms, 8 k-points, spin-polarised, light settings): 30 s on 4 vCPUs (AMD EPYC).", "r²SCAN+rVV10 single point with independent-particle optics, 2 runs (12 atoms, 96 k-points, spin-polarised): 4.7 min (1 k-point for the optics, 29 empty bands) and 5.3 min (91 empty bands, k·p interpolation between the k-points) on 16 vCPUs.", "Together these used 8.0 vCPU-hours."]}}